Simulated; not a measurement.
{"property": "formation energy and charge levels of a defect in a 2D semiconductor or insulator", "host": "monolayer PdS₂ (pentagonal)", "formula": "PdS2", "defect": "B on a site of S", "symbol": "B_S", "series": ["Atoms on a site of S, in monolayer PdS₂, with what is put in changing", "Monolayers with B on the site of an anion, with the host changing"], "method": "Plane-wave PAW DFT in our DFT code, on a free-standing monolayer that repeats only in its plane, with no symmetry and no vibrations. r²SCAN+rVV10 made 60 rough relaxations in a cell of 48 sites at one k-point, from different sites, remade bonds, random moves and net spins, and from the lowest neutral shapes among 120 relaxations in a learned potential. The search had no starts from the learned potential PET-MAD. In 3,051 other cases its starts gave a neutral form over 0.1 eV (4% of a typical gap) below the other first starts' in 1.0%, and such a form of another defect in 2.4%. That test covered only neutral states. r²SCAN+rVV10 relaxed the lowest few at each charge in the main cell of 72 sites at Γ, and HSE06, which has no dispersion here, relaxed the lowest few of those, and each charge's shape at the next. r²SCAN+rVV10 also tried HSE06's lowest. rev-vdW-DF2 relaxed only r²SCAN+rVV10's lowest, or failing that HSE06's. Each of these three functionals has its own lattice, which is held. Forces were brought under 0.025 eV/Å. The charges from −2 to +2 were tried. The screened hybrid is a single point on HSE06's structure. It is r²SCAN with a share of exact exchange that follows the sheet's calculated screening, from 7% at short range to 100% at long range. Spin–orbit coupling is only in the values that name it, which are single points with any moment along the normal. Each listed charge's lowest state in the main cell was tested by our DFT code's search for lower electronic states. A charged cell is corrected to a lone defect by our own form of the dielectric-slab correction (after Komsa and others, Phys. Rev. X 4, 031044), with r²SCAN+rVV10's static polarisabilities and the far atoms' potentials.", "lab_check_and_known_error": "This kind missed its lab check for levels, sites and ionisation energies, and passed it for the type of doping. The levels were measured by tunnelling in Mo and W dichalcogenides on substrates, while these sheets are free, and are themselves uncertain by 0.1 to 0.35 eV. With spin–orbit shifts added, HSE06's one-electron levels missed 21 measured depths by 0.30 eV on average (14% of the gap, against a mark of 10%), mostly by being shallower, and ordered 87% of clearly different pairs rightly. Its charge transition levels missed 12 by 0.29 eV (15%), the screened hybrid's by 0.27 (14%), and both ordered only 55% rightly. HSE06 had the measured type of doping in 24 of 26 cases, and the site, shape or spin in 10 of 14, some of them measured on thicker crystals, and two hosts' ionisation energies missed by 3% on average. Before doubtful measurements were set aside those were 25 of 29, 10 of 15 and, for three hosts, 6%. No formation energy was checked against a measurement. In r²SCAN+rVV10, and mostly in Mo and W dichalcogenides, a cell about twice as large moved formation energies and levels by 0.02 eV on average (under 1% of the mean energy or gap), though a shallow carrier's can move by 0.2. In that functional VASP repeated 49 formation energies to 0.02 eV on average (0.7% of their mean size), and 99 levels to under 0.01 eV (0.3% of the gap). In 59 cases from across this kind, a search with three times the starts found an HSE06 state that was over 0.1 eV lower (4% of a typical gap) at 10 of 195 charges, by up to 0.85 eV, though at none in a Mo or W dichalcogenide.", "definitions": "A defect counts as named while its guests stay near their sites and no other atom leaves its own by most of a bond. Other defects of the same atoms, such as swaps, weren't searched in full. Charge transition levels are thermodynamic, between the lowest shapes and spins found at each charge, and include the weakly screened energy of charging a sheet in vacuum. Of the band gaps, only the screened hybrid's and G₀W₀'s have that energy too, so a level just beyond another method's edge (a negative depth) can be inside a free sheet's gap. The screened hybrid's depths can be a few tenths of an eV too large, as its gap is mostly wider than G₀W₀'s and lacks spin–orbit coupling. A substrate or a dielectric would narrow the gap, and make donors and acceptors shallower. A carrier spreads over the cell if its mean weight on the outer half of the atoms is over 60% of that on all. A charge that is only such a carrier isn't counted, and a method that doesn't hold a charge has no value for its levels. A defect that is positive at mid-gap acts as a donor, and one that is negative as an acceptor, while a neutral one may still be a deep trap. There two charges are given where a level lies within 0.1 eV, and a neutral defect's spread carrier counts as given up. The screening length is 2π times the in-plane polarisability. One-electron levels are Kohn–Sham eigenvalues above that method's valence band, aligned by the far atoms with no charge correction. They're among the ten bands on either side of the last filled one, less those that spread over the cell. Without spin or spin–orbit coupling each holds two electrons. HSE06's solid reservoirs have r²SCAN+rVV10's cells, which are scaled to its own minimum unless they hold layers, chains or molecules. In a limit that is rich in one of the host's elements, the monolayer sets the other's, and no further compound is considered. A method in which the monolayer is unstable against its elements has no such limits. Heights count from the bent sheet, and nearest atoms are in Å from the defect's middle, with z along the normal. Moments are Hirshfeld's. A small v is a vacancy.", "notes": ["HSE06 suits metals poorly, so its formation energies that rest on metallic Pd are less sure, though the levels don't rest on that. In HSE06, r²SCAN+rVV10 and rev-vdW-DF2 that metal has a cohesion of about 3.0, 4.4 and 4.0 eV an atom.", "At the charge +2, r²SCAN+rVV10 didn't hold a further hole at the defect.", "At the charge -2, r²SCAN+rVV10 didn't hold a further electron at the defect."], "host_values": {"lattice_constants_Å": {"HSE06": [5.427, 5.524], "r²SCAN+rVV10": [5.407, 5.526], "rev-vdW-DF2": [5.435, 5.551]}, "bonds_in_HSE06_Å": {"S–S": [2.08], "Pd–S": [2.31, 2.32]}, "band_gap_eV": {"HSE06": 2.19, "screened hybrid": 2.76, "r²SCAN+rVV10": 1.44, "rev-vdW-DF2": 1.3, "r²SCAN+rVV10 with spin–orbit coupling": 1.41, "G₀W₀ from r²SCAN, on HSE06's structure": 2.49}, "valence_band_from_the_vacuum_eV": {"HSE06": -6.2, "screened hybrid": -6.53, "r²SCAN+rVV10": -5.75, "rev-vdW-DF2": -5.78, "r²SCAN+rVV10 with spin–orbit coupling": -5.75}, "static_screening_length_in_r²SCAN+rVV10_Å": 24.8, "formation_energy_eV_per_formula_unit": {"HSE06": -1.29, "r²SCAN+rVV10": -0.65, "rev-vdW-DF2": -0.58}}, "formation_energy_when_neutral_eV": {"from α-B and α-S": {"HSE06": 2.15, "r²SCAN+rVV10": 1.96, "rev-vdW-DF2": 1.85}, "on the two limits": "They are lower bounds, since a guest's own compounds with the host's elements may form first, which can raise them by several eV.", "S-rich, with B from α-B": {"HSE06": 2.15, "r²SCAN+rVV10": 1.96, "rev-vdW-DF2": 1.85}, "Pd-rich, with B from α-B": {"HSE06": 1.51, "r²SCAN+rVV10": 1.64, "rev-vdW-DF2": 1.56}}, "charge_with_the_Fermi_level_at_mid_gap": {"HSE06": "0 or -1", "screened hybrid": "0 or -1", "r²SCAN+rVV10": "0 or -1", "rev-vdW-DF2": "0 or -1"}, "charges_stable_within_the_gap": {"HSE06": [0, -1], "screened hybrid": [1, 0, -1]}, "charge_transition_levels": [{"transition": "(+1/0)", "from_the_vacuum_eV": {"HSE06": -6.35, "screened hybrid": -6.35, "r²SCAN+rVV10": -6.15, "rev-vdW-DF2": -6.16, "r²SCAN+rVV10 with spin–orbit coupling": -6.15}, "above_the_valence_band_eV": {"HSE06": -0.15, "screened hybrid": 0.18, "r²SCAN+rVV10": -0.4, "rev-vdW-DF2": -0.38, "r²SCAN+rVV10 with spin–orbit coupling": -0.4}, "below_the_conduction_band_eV": {"HSE06": 2.33, "screened hybrid": 2.58, "r²SCAN+rVV10": 1.83, "rev-vdW-DF2": 1.68, "r²SCAN+rVV10 with spin–orbit coupling": 1.82}}, {"transition": "(0/-1)", "from_the_vacuum_eV": {"HSE06": -5.18, "screened hybrid": -5.2, "r²SCAN+rVV10": -5.06, "rev-vdW-DF2": -5.13, "r²SCAN+rVV10 with spin–orbit coupling": -5.06}, "above_the_valence_band_eV": {"HSE06": 1.02, "screened hybrid": 1.33, "r²SCAN+rVV10": 0.69, "rev-vdW-DF2": 0.65, "r²SCAN+rVV10 with spin–orbit coupling": 0.69}, "below_the_conduction_band_eV": {"HSE06": 1.17, "screened hybrid": 1.43, "r²SCAN+rVV10": 0.74, "rev-vdW-DF2": 0.65, "r²SCAN+rVV10 with spin–orbit coupling": 0.73}}], "agreement_of_the_methods": "HSE06, r²SCAN+rVV10 and rev-vdW-DF2 agree on the sign of the formation energy from the elements, and span 0.30 eV, or 14% of the largest. HSE06, screened hybrid, r²SCAN+rVV10 and rev-vdW-DF2 agree on its charge at mid-gap, though a level lies close to there. From the vacuum, the 4 functionals' (+1/0) levels span 0.20 eV, or 9% of HSE06's gap. From the vacuum, the 4 functionals' (0/-1) levels span 0.14 eV, or 6% of HSE06's gap.", "states": [{"charge": 1, "method": "HSE06", "net_spin_μB": 0, "structure": "One B lies 0.90 Å inwards and 0.20 Å sideways from a site of S, with 1 S at 1.74 Å and 2 Pd at 2.10 and 2.12 Å. Around a taken site of S, Pd–Pd has closed from 3.87 to 3.29 Å. The sheet bends by 0.2 Å across the cell.", "Bader_charges_e": ["B +0.92"], "one_electron_levels_in_the_gap_eV": {"HSE06": ["0.70: empty, 48% on S, 40% on Pd, 12% on B", "2.02: empty, 46% on S, 43% on Pd, 11% on B", "2.13: empty, 50% on S, 47% on Pd"], "r²SCAN+rVV10 with spin–orbit coupling": ["0.18 (×2): empty", "1.35 (×2): empty"]}, "charge_correction_eV": 0.7, "nearest_atoms": ["B 0.00 0.00 -0.44", "S -1.08 1.18 -1.12", "Pd -0.23 -2.06 -0.11", "Pd 2.10 0.27 -0.21", "S -2.48 -1.65 -0.74", "S 1.60 2.48 0.47", "Pd -3.13 0.50 -0.20", "S 1.85 -2.90 0.57", "Pd -0.47 3.25 -0.24", "S 2.90 -1.83 -0.83"]}, {"charge": 0, "method": "HSE06", "net_spin_μB": 1, "structure": "One B lies 0.78 Å inwards from a site of S, with 1 S at 1.77 Å and 2 Pd at 2.09 Å. The sheet bends by 0.2 Å across the cell.", "largest_moments_μB": ["B 0.16", "Pd 0.14", "Pd 0.13", "S 0.12", "S 0.11"], "Bader_charges_e": ["B +0.86"], "one_electron_levels_in_the_gap_eV": {"HSE06": ["0.06: up, filled, 62% on S, 29% on Pd, 9% on B", "0.79: down, empty, 47% on S, 36% on Pd, 16% on B"], "r²SCAN+rVV10 with spin–orbit coupling": ["0.25: empty"]}, "nearest_atoms": ["B 0.00 0.00 -0.28", "S -1.17 1.24 -0.75", "Pd -0.51 -2.02 -0.19", "Pd 2.03 0.52 -0.26", "S 1.51 2.66 0.50", "S -2.71 -1.50 -0.77", "S 1.60 -2.72 0.47", "S 2.72 -1.60 -0.86", "Pd -3.30 0.61 -0.10", "Pd -0.59 3.38 -0.12"]}, {"charge": -1, "method": "HSE06", "net_spin_μB": 0, "structure": "One B lies 0.73 Å inwards and 0.17 Å sideways from a site of S, with 1 S at 1.81 Å and 2 Pd at 2.05 Å. The sheet bends by 0.2 Å across the cell.", "Bader_charges_e": ["B +0.83"], "one_electron_levels_in_the_gap_eV": {"HSE06": ["0.05: filled, 65% on S, 34% on Pd", "0.15: filled, 66% on S, 34% on Pd", "0.39: filled, 55% on S, 31% on Pd, 14% on B"], "r²SCAN+rVV10 with spin–orbit coupling": ["0.11 (×2): filled", "0.24 (×2): filled"]}, "charge_correction_eV": 0.7, "nearest_atoms": ["B 0.00 0.00 -0.21", "S -1.25 1.28 -0.45", "Pd -0.66 -1.94 -0.24", "Pd 1.94 0.67 -0.31", "S 1.45 -2.60 0.41", "S 2.59 -1.46 -0.89", "S 1.41 2.75 0.54", "S -2.84 -1.37 -0.78", "Pd -3.42 0.70 0.00", "Pd -0.70 3.46 -0.01"]}], "run_times": ["r²SCAN+rVV10 single point in our DFT code (48 atoms): 17 s on 4 vCPUs (AMD EPYC).", "r²SCAN+rVV10 rough relaxations of the search, up to eight in turn, in our DFT code, 14 runs (48 atoms): 45 to 1,457 s each on 4 vCPUs (AMD EPYC 9755).", "relaxations with a learned potential, and not DFT (48 atoms): 7 s on one shared H100.", "r²SCAN+rVV10 single point in our DFT code, 5 runs (72 atoms): 18 to 86 s each on 16 vCPUs (AMD EPYC, AMD EPYC 9755).", "r²SCAN+rVV10 relaxation in our DFT code, 6 runs (72 atoms): 76 to 188 s each on 16 vCPUs (AMD EPYC 9755).", "HSE06 single point in our DFT code (72 atoms): 10 s on one H200.", "HSE06 relaxation in our DFT code, 5 runs (72 atoms): 11 to 31 s each on one H100.", "HSE06 search for a lower electronic state in our DFT code, 3 runs (72 atoms): 21 to 30 s each on one H100.", "r²SCAN+rVV10 search for a lower electronic state in our DFT code, 3 runs (72 atoms): 176 to 365 s each on 16 vCPUs (AMD EPYC 9755).", "screened hybrid single point in our DFT code (72 atoms): 20 s on one H100.", "screened hybrid single point with a search for a lower electronic state in our DFT code, 3 runs (72 atoms): 28 to 53 s each on one H100.", "rev-vdW-DF2 single point in our DFT code (72 atoms): 16 s on 16 vCPUs (AMD EPYC).", "rev-vdW-DF2 relaxation with a search for a lower electronic state in our DFT code, 3 runs (72 atoms): 65 to 179 s each on 16 vCPUs (AMD EPYC 9755).", "r²SCAN+rVV10 spin–orbit single point in our DFT code (72 atoms): 13 s on one H100.", "r²SCAN+rVV10 spin–orbit single point with a search for a lower electronic state in our DFT code, 3 runs (72 atoms): 14 to 19 s each on one H100."]}